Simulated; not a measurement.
{"property": "core-level binding energies and their shifts (XPS)", "surface": "bare In₀.₅Ga₀.₅As(110)", "species": "Cl2 (chlorine), after a reaction on the surface. It is split into Cl (bonded to the surface's In) and Cl (bonded to the surface's As). Within the adsorbate 1 Cl–Cl bond opened.", "structure_from": "r²SCAN+rVV10 in our DFT code relaxed it, after a search with a learned potential. That search was for the whole adsorbate and met this product on the way, so other products may lie lower, and the barrier to it wasn't calculated. In that functional it lies at -3.37 eV from the clean slab and the free adsorbate.", "series": ["Core levels of the products of the adsorption of chlorinating gases on bare In₀.₅Ga₀.₅As(110), changing the gas", "Core levels of the products of the adsorption of Cl2 on the bare (110) faces of zinc-blende semiconductors, changing the compound"], "slab": "The slab was cut from the bulk crystal, with 5 atomic layers and a bare, relaxed back. The lowest 2 are held. Here its cell has 30 As, 15 In, 15 Ga and 2 Cl in all, on 1.46 nm², which makes 0.69 of the added species per nm². The alloy is modelled as ordered, with alternate cube planes of In and Ga, so that the two alternate along the face's chains.", "definition": "A binding energy is the energy that takes one electron out of that atom's core shell, with the other electrons relaxed and the nuclei held, as in the main line of an X-ray photoelectron spectrum (XPS). It counts from the clean face's vacuum level, with the substrate's own lines held where they are on the clean face, as spectra are aligned in practice. A measured spectrum counts from the sample's Fermi level, and so lies several eV lower, so it's the distances between the lines here, the substrate's included, that compare with one. A shift is this line less the other, so that a positive one is a higher binding energy. Its initial-state part is the change in the depth of the shell's Kohn–Sham level without a hole, and its final-state part is the rest, which is negative where the hole is better screened. Satellites, multiplets and vibrations are left out.", "method": "Plane-wave PAW DFT in VASP 6.6.1, in r²SCAN, HSE06 and PBEsol, all on that one structure, with a cutoff of 450 eV, real-space projectors, Gaussian smearing of 0.05 eV, a shifted 2×2 mesh, and the Coulomb kernel cut off across the vacuum. The PAW files are As_GW, In_d, Ga_d and Cl_GW. Each energy is the difference of two self-consistent total energies, with and without the hole (ΔSCF). The hole is spherical and has no spin, and the rest of the core is frozen. The runs have no spin. The electron leaves the slab. Our own classical correction turns the thin slab, with a hole in every cell, into a thick solid with one hole. It treats the hole as a charge in a layered dielectric (after Komsa and Pasquarello, Phys. Rev. Lett. 110, 095505, 2013), whose permittivity is the slab's own answer to a field in r²SCAN. With a hole the bands' fillings are held, with few or no empty bands, so VASP's warnings of too few bands and of their order are expected. The energy is minimised until a step gains under 3 meV, or for at most 16 steps (twice, if those still gain over 30), in PBEsol from the ground state's orbitals, and then in each other functional from the last one's. That aims at the state which grows out of the ground state, though where the hole pulls an empty level down, electrons can drift into it. HSE06 took one point of that mesh, plus r²SCAN's change from there to the whole mesh. Charges are Bader's, from critic2, and count the hole's own. They're only a rough guide to a shift, since a hole makes its atom's basin swell, and the border between two atoms of one element moves easily. So a species' gain of Bader electrons overstates what the hole draws from the slab, most of all where its atom is bonded to the surface. A bond here is a distance within about 0.4 Å of the sum of two covalent radii.", "scale": "The calculation gives only differences, so each functional is made to match one measured line of each element, which no shift depends on: Cl 2p3/2 at 207.39 eV in HCl gas (as given by Beach, 1985); As 3d5/2 at 41.7 eV from the Fermi level in arsenic (as given by the X-Ray Data Booklet), with HSE06 made to match r²SCAN on AsH3 gas instead; In 3d5/2 at 443.9 eV from the Fermi level in indium (as given by the X-Ray Data Booklet), with HSE06 made to match r²SCAN on InMe3 gas instead; Ga 2p3/2 at 1116.4 eV from the Fermi level in gallium (as given by the X-Ray Data Booklet), with HSE06 made to match r²SCAN on GaMe3 gas instead. ", "known_errors": "Our lab check was on bare and ended faces of Si, Ge, diamond and SiC, small organic molecules on Si and Ge, and bare III–V faces. r²SCAN missed 31 measured shifts between two lines of one element in one sample by 0.12 eV on average, or 25% of their mean size (HSE06 by 0.12 eV and PBEsol by 0.14 eV), and by 0.6 at most, and had the right sign in 24 of the 25 of 0.2 eV or more. It missed 6 distances between lines of unlike elements by 0.17 eV on average, or 0.06% (HSE06 by 0.16 eV and PBEsol by 0.24 eV), and by 0.3 at most. In a change of those from one species or surface to another it missed by 0.23 eV, or 25% of the changes' mean size. That met our own marks. It had no case like this one, with such a species on this sort of substrate, so these values' errors may be larger. The scale of As, In and Ga is set in a metallic crystal, and carries over to other materials less well. On such scales r²SCAN's binding energies of gases were off from measurements by -0.1 to +0.1 eV for Sn, -1.2 to -0.3 eV for Ti, -1.1 to -0.3 eV for Cr, +0.3 to +0.4 eV for Fe and +0.2 to +0.9 eV for Co (at most 0.3%), and no other element was tested. A distance between such a line and another element's has that error too, and shifts between like compounds should be surer. On the molecules by which we chose the PAW files, r²SCAN's shifts differed on average from those of all-electron PySCF, whose whole core relaxes, by 0.09 eV for Cl (3%; 7 molecules; 0.03 eV in the final-state part alone), 0.07 eV for As (3%; 3 molecules; 0.03 eV in the final-state part alone), 0.04 eV for In (2%; 3 molecules; 0.08 eV in the final-state part alone) and 0.04 eV for Ga (2%; 4 molecules; 0.29 eV in the final-state part alone). In tests on a few insulators and semiconductors, a line moved by 0.03 eV on average and 0.16 at most with the holes twice as far apart, at the same coverage (21 holes, in PBEsol); by 0.03 eV on average and 0.10 at most with a thicker slab (9 holes, in PBEsol); by 0.01 eV on average and 0.08 at most with a finer k-mesh (15 holes, in PBEsol); by 0.03 eV on average and 0.13 at most with a cutoff of 600 eV and exact projectors (9 holes, in r²SCAN). Between our thin slabs of one compound, the distance of the substrate's own lines from each other varies by up to about 0.4 eV (0.7 in SrTiO₃). No shift of a surface species from a free molecule was checked against measurements, and such a one also has the error of the face's vacuum level. The lines are for this coverage, and include the field of the species in the other cells. In three PBEsol tests outside metals, a quarter of the coverage moved a line by 0.14 to 0.37 eV, or 14 to 27% of the species' change to the vacuum level. A line also depends on its structure: bonds 0.02 Å shorter moved one molecule's Hf 4f by 0.22 eV.", "substrate": {"about": "Its own lines are of a hole on one atom near the clean slab's middle, which is only 4 Å under its outermost atoms, moved by their initial-state shifts to the mean of that element's atoms there.", "binding_energy_eV": {"In 3d5/2": {"r²SCAN": 449.01, "HSE06": 448.97, "PBEsol": 448.91}, "Ga 2p3/2": {"r²SCAN": 1121.79, "HSE06": 1121.81, "PBEsol": 1121.62}, "As 3d5/2": {"r²SCAN": 45.48, "HSE06": 45.52, "PBEsol": 45.56}}, "electronic_permittivity_in_the_slab's_middle_in_r²SCAN": 11.2, "change_of_the_vacuum_level_from_the_clean_face's_in_r²SCAN_eV": 0.49}, "lines": [{"line": "Cl 2p3/2", "atom": "Cl1", "which_is": "Cl, bonded to As of the surface", "atoms_like_it_with_itself": 1, "bond_lengths_ang": {"surface As": [2.22]}, "height_over_the_clean_face's_outermost_heavy_atom_ang": 1.0, "binding_energy_eV": {"r²SCAN": 203.55, "HSE06": 203.54, "PBEsol": 203.47}, "shifts": [{"from": "free Cl2's Cl bonded to Cl", "eV": {"r²SCAN": -4.37, "HSE06": -4.35, "PBEsol": -4.43}, "initial-state_part_in_r²SCAN_eV": -1.36, "final-state_part_in_r²SCAN_eV": -3.01}], "in_r²SCAN": {"bader_charge_without_and_with_the_hole_e": [-0.49, 0.08], "species'_gain_of_bader_electrons_with_the_hole": 0.4, "correction_for_the_hole's_images_already_included_eV": 2.06}}, {"line": "Cl 2p3/2", "atom": "Cl2", "which_is": "Cl, bonded to In of the surface", "atoms_like_it_with_itself": 1, "bond_lengths_ang": {"surface In": [2.38]}, "height_over_the_clean_face's_outermost_heavy_atom_ang": 1.5, "binding_energy_eV": {"r²SCAN": 202.48, "HSE06": 202.44, "PBEsol": 202.51}, "shifts": [{"from": "free Cl2's Cl bonded to Cl", "eV": {"r²SCAN": -5.44, "HSE06": -5.46, "PBEsol": -5.39}, "initial-state_part_in_r²SCAN_eV": -2.79, "final-state_part_in_r²SCAN_eV": -2.65}], "in_r²SCAN": {"bader_charge_without_and_with_the_hole_e": [-0.62, 0.06], "species'_gain_of_bader_electrons_with_the_hole": 0.29, "correction_for_the_hole's_images_already_included_eV": 2.21}}, {"line": "As 3d5/2", "atom": "As3", "which_is": "surface As bonded to 2 Ga and In, and to Cl of the species", "atoms_like_it_with_itself": 1, "bond_lengths_ang": {"Ga": [2.48, 2.48], "In": [2.77], "species Cl": [2.22]}, "height_over_the_clean_face's_outermost_heavy_atom_ang": -0.6, "binding_energy_eV": {"r²SCAN": 46.69, "HSE06": 46.79, "PBEsol": 46.64}, "shifts": [{"from": "the substrate's own line", "eV": {"r²SCAN": 1.22, "HSE06": 1.27, "PBEsol": 1.08}, "initial-state_part_in_r²SCAN_eV": 0.98, "final-state_part_in_r²SCAN_eV": 0.24}], "in_r²SCAN": {"bader_charge_without_and_with_the_hole_e": [-0.11, -0.2], "correction_for_the_hole's_images_already_included_eV": 1.94}}, {"line": "In 3d5/2", "atom": "In4", "which_is": "surface In bonded to 3 As, and to Cl of the species", "atoms_like_it_with_itself": 1, "bond_lengths_ang": {"As": [2.59, 2.63, 2.77], "species Cl": [2.38]}, "height_over_the_clean_face's_outermost_heavy_atom_ang": -0.3, "binding_energy_eV": {"r²SCAN": 449.14, "HSE06": 449.14, "PBEsol": 449.03}, "shifts": [{"from": "the substrate's own line", "eV": {"r²SCAN": 0.14, "HSE06": 0.16, "PBEsol": 0.12}, "initial-state_part_in_r²SCAN_eV": -0.15, "final-state_part_in_r²SCAN_eV": 0.29}], "in_r²SCAN": {"bader_charge_without_and_with_the_hole_e": [1.0, 1.13], "correction_for_the_hole's_images_already_included_eV": 2.0}}], "agreement_of_the_functionals": {"shifts_whose_sign_they_agree_on": 4, "shifts_whose_sign_they_disagree_on": 0, "their_mean_span": "0.09 eV, or 3% of the shifts' mean size"}, "clean_face's_top_atoms'_binding_energies_in_r²SCAN_eV": ["As bonded to Ga and 2 In, 0.0 Å deep: 45.30", "In bonded to 3 As, 0.7 Å deep: 449.34", "As bonded to 2 Ga and In, 0.2 Å deep: 45.30"], "structure": {"about": "In Å, with z along the outward normal. The atoms with lines are numbered, and the rest of the species and the slab's nearest atoms follow.", "cell_ang": [[10.16, 0.0, 0.0], [-0.061, 14.347, 0.0], [0.0, 0.0, 21.0]], "atoms": ["Cl1 0.00 0.00 0.00", "Cl2 -0.74 -4.90 0.57", "As3 -0.65 -1.42 -1.57", "In4 0.46 -3.94 -1.24", "Ga 0.27 -0.21 -3.53", "Ga -3.09 -1.07 -1.82", "As 3.03 -3.83 -0.92", "As -0.64 -4.91 -3.42"]}, "run_times": ["the ground state of a slab in VASP, in PBEsol and then r²SCAN, with its answer to a field (62 atoms): 798 s on 16 vCPUs (AMD EPYC).", "the ground state of a slab in VASP, in PBEsol and then r²SCAN and then HSE06 (62 atoms): 1,416 s on 16 vCPUs (Intel Xeon).", "a core hole of a slab in VASP, in PBEsol and then r²SCAN, 4 runs (62 atoms): 376 to 541 s each on 16 vCPUs (AMD EPYC).", "a core hole of a slab in VASP, in PBEsol and then r²SCAN and then HSE06, 4 runs (62 atoms): 938 to 985 s each on 16 vCPUs (AMD EPYC, Intel Xeon)."]}